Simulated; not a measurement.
{"formula": "GeSe", "space_group": "Pnma", "property": "a dopant's or impurity's charge states, levels and formation energy", "of": {"defect": "N on Se's site"}, "series": ["Guests on Se's site in GeSe (Pnma)", "N on Se's site in different crystals"], "results": {"r²SCAN+rVV10": {"method": {"name": "r²SCAN+rVV10 supercell at one k-point, searched from several starting structures in PBEsol, corrected for its size, and set against HSE06's band edges", "program": "VASP 6.6.1 for the supercells and the alignment of the band edges, and our DFT code for the host's permittivities, gap in HSE06 and competing phases, with our own scripts for the search, the relaxations and the size correction", "known_error": "As it's run here, 23 levels of single acceptors were 0.20 eV from measured ones on average, or 48% of their mean depth, and mostly too deep. It gave no value for 1 more, which may be the harder ones. The tests of the method as it's run here weren't blind: the calculation, and our rules for which values count, were refined after results on those cases had been seen, though nothing was fitted to them. With earlier builds and no larger supercell, a blind test missed our pass mark on 15 acceptors, whose depths were 0.20 eV from measured ones on average (75% of the mean depth), and mostly too large. Formation energies were checked only for 8 interstitial 3d metals in Si, and were 0.43 eV (16%) from measured ones on average, and mostly too low.", "formation_energies": "They are VASP's, all raised by 0.11 eV, which is our DFT code's difference from it on single points at a charge of −1, each with its own elements. That is because VASP's PAW files here are lighter."}, "values": {"host_band_gap_in_HSE06_eV": 1.36, "stable_charges": [0, -1], "transition_levels": [{"charges": "0/-1", "below_conduction_band_eV": 1.16}], "formation_energy_with_fermi_level_at_valence_band_top_eV": {"-1": 2.61}, "growth_for_these_energies": {"favours_the_defect": "most", "chemical_potentials_from_elements_at_0_K_eV": {"N": -1.03}, "in_equilibrium_with": ["the phases into which the crystal would decompose, in its place", "elemental Ge", "N₂ gas at 1000 K and 1 bar", "solid GeSe₂ from the Materials Project"]}, "unpaired_electrons": {"0": 1, "-1": 0}}, "bader_charges": {"method": "Bader's partition of r²SCAN+rVV10's density in our DFT code, on VASP's structures and spins, in units of e. They are usually much smaller than formal charges.", "by_the_cell's_charge": {"0": {"guest": -1.5, "atom_that_it_replaces": -0.69, "nearest_neighbours": [{"element": "Ge", "count": 3, "mean_charge": 0.91, "in_the_perfect_crystal": 0.69}]}, "−1": {"guest": -1.56, "atom_that_it_replaces": -0.69, "nearest_neighbours": [{"element": "Ge", "count": 3, "mean_charge": 0.86, "in_the_perfect_crystal": 0.69}]}}}, "second_code": {"method": "Our DFT code repeated the stable states in r²SCAN+rVV10 as single points on VASP's structures and spins, with its own PAW files and its own energies of the elements. It then searched each for a lower electronic state, with the spin free and the atoms held. The structures, the band edges, any change in a larger supercell and any hydrogen-like estimate are taken from the first calculation, so those aren't checked.", "levels_above_valence_band": {"(0/−1)": {"difference_as_percent_of_the_gap": 0.0}}, "formation_energy_from_the_elements_in_mid_gap": {"difference_as_percent": 9.1}, "search_by_charge": {"0": "It found no state more than 0.05 eV lower.", "−1": "It found no state more than 0.05 eV lower."}}, "g0w0": {"method": "Our DFT code ran G₀W₀ from r²SCAN, without spin–orbit coupling, on the host's own cell, with a k-mesh of 4×3×2, and on the defect's closed shells, with the supercell's 48 sites and one k-point. A closed shell's quasiparticle gives the level with the atoms held, and our own code corrects that for the cell's size, taking its charge as a point. VASP's energy of the relaxation that follows is added where an electron leaves, and subtracted where one arrives. A level that takes several electrons at once is the mean of its steps. These levels weren't converged in the cell's size or checked against measurements, and a d or f level can depend strongly on the functional from which G₀W₀ starts.", "host's_gap_eV": 1.49, "levels": {"(0/−1)": {"r²SCAN+rVV10's_level_as_percent_of_HSE06's_gap": 14, "as_percent_of_its_gap": 11, "steps": [{"from_charge": -1, "to_charge": 0, "G₀W₀'s_level_with_the_atoms_held_eV": 0.07, "r²SCAN+rVV10's_relaxation_energy_eV": 0.1}]}}}}, "HSE06": {"method": {"name": "HSE06 supercell at one k-point, with the atoms relaxed from where r²SCAN+rVV10 left them after a search in PBEsol, and also from where the other hybrid did, and corrected for its size", "program": "Our DFT code, after the semilocal runs in VASP 6.6.1, with our own scripts for the search, the relaxations and the size correction", "known_error": "As it's run here, 22 levels of single acceptors were 0.12 eV from measured ones on average, or 29% of their mean depth. It gave no value for 2 more, which may be the harder ones. The tests of the method as it's run here weren't blind: the calculation, and our rules for which values count, were refined after results on those cases had been seen, though nothing was fitted to them."}, "values": {"host_band_gap_eV": 1.37, "stable_charges": [1, 0, -1], "transition_levels": [{"charges": "+1/0", "above_valence_band_eV": 0.12, "below_conduction_band_eV": 1.24}, {"charges": "0/-1"}], "capture_of_a_carrier": {"charge_before": 0, "captures": "electron", "relaxation_energy_eV": 0.38, "mean_phonon_energy_meV": 34, "huang_rhys_factor": 11.0, "emission_width_at_300_K_eV": 0.35}}}, "DD-RSH-CAM": {"method": {"name": "DD-RSH-CAM supercell at one k-point, with the atoms relaxed from where r²SCAN+rVV10 left them after a search in PBEsol, and also from where the other hybrid did, and corrected for its size", "program": "Our DFT code, after the semilocal runs in VASP 6.6.1, with our own scripts for the search, the relaxations and the size correction", "known_error": "As it's run here, 20 levels of single acceptors were 0.53 eV from measured ones on average, or 122% of their mean depth, and mostly too deep. We count that as a miss. It gave no value for 4 more, which may be the harder ones. The tests of the method as it's run here weren't blind: the calculation, and our rules for which values count, were refined after results on those cases had been seen, though nothing was fitted to them."}, "values": {"host_band_gap_eV": 1.31, "stable_charges": [1, 0, -1], "transition_levels": [{"charges": "+1/0", "above_valence_band_eV": 0.1, "below_conduction_band_eV": 1.2}, {"charges": "0/-1"}], "capture_of_a_carrier": {"charge_before": 0, "captures": "electron", "relaxation_energy_eV": 0.33, "mean_phonon_energy_meV": 33, "huang_rhys_factor": 9.9, "emission_width_at_300_K_eV": 0.33}}}}, "formation_energy_from_the_elements_in_mid_gap": {"about": "The guest comes from its element at 0 K, and any atom that it replaces returns to its own, so no compound limits their chemical potentials. The Fermi level is in the middle of HSE06's gap, and each method has its own lowest charge there. The elements have r²SCAN's structures and magnetic orders in each method, but for weak moments and moves worth under 0.05 eV, and any change that r²SCAN found in a larger supercell is added in each. Unless it's noted otherwise, the r²SCAN and rev-vdW-DF2 values are VASP's, shifted by our DFT code's difference from it on single points in r²SCAN. The HSE06 value comes from the same code and supercells as its levels, with no dispersion forces. The rev-vdW-DF2 value comes from single points in VASP on r²SCAN's structures and spins, at each charge within 0.5 eV of the lowest in r²SCAN. HSE06's and rev-vdW-DF2's formation energies haven't been checked against measurements.", "r²SCAN+rVV10": {"program": "VASP, shifted towards our DFT code", "charge": -1}, "HSE06": {"program": "our DFT code", "charge": -1}, "rev-vdW-DF2": {"program": "VASP, shifted towards our DFT code", "charge": -1}}, "explaining_quantities": {"about": "These are for the first supercell, and the charges that came out stable, except those whose energy is only an estimate. Each functional relaxes from the last one's structure, and stops once it's predicted to gain under 8 meV more (16 in r²SCAN, after its first step), so distances may be a few hundredths of an Å off its own minimum, or still the last one's. One k-point can split bonds that should be equal, by as much as 6% for a soft centre in a narrow gap, and so a splitting of that size doesn't show a real distortion. A guest's move off its site may be false too. Orbitals are Kohn–Sham ones at the supercell's one k-point, which misses the band edges, and count from that functional's own valence-band top with no correction for the cell's charge, so they aren't transition levels. The nearest atoms needn't all be bonded.", "host_band_edges_on_r²SCAN+rVV10's_structure_with_the_mean_potentials_aligned": {"r²SCAN+rVV10": {"valence_band_top_eV": 0.0, "conduction_band_bottom_eV": 1.02}, "HSE06": {"valence_band_top_eV": -0.15, "conduction_band_bottom_eV": 1.21}}, "host_static_permittivity_in_r²SCAN_principal_values": [16.9, 17.6, 22.3], "r²SCAN+rVV10": {"moments_and_shares": "within VASP's atomic spheres", "nearest_atoms_of_the_replaced_atom_Å": {"Ge": [2.54, 2.55, 2.56]}, "by_charge": {"0": {"nearest_atoms_Å": {"Ge": [1.94, 1.95]}, "guest_off_its_site_Å": 0.53, "largest_move_of_a_host_atom_Å": 0.51, "the_cell's_moment_μB": 1, "moment_on_the_guest_μB": 0.1, "highest_filled_orbital": {"eV": -0.13, "percent_on_the_guest": 5}, "lowest_empty_orbital": {"eV": 0.11, "percent_on_the_guest": 10}}, "-1": {"nearest_atoms_Å": {"Ge": [1.94]}, "guest_off_its_site_Å": 0.51, "largest_move_of_a_host_atom_Å": 0.49, "the_cell's_moment_μB": 0, "highest_filled_orbital": {"eV": -0.09, "percent_on_the_guest": 7}, "lowest_empty_orbital": {"eV": 1.47, "percent_on_the_guest": 1}}}}, "HSE06": {"moments_and_shares": "Hirshfeld's and Voronoi's, in our DFT code", "nearest_atoms_of_the_replaced_atom_Å": {"Ge": [2.53, 2.55, 2.56]}, "by_charge": {"+1": {"nearest_atoms_Å": {"Ge": [1.98, 2.0]}, "guest_off_its_site_Å": 0.52, "largest_move_of_a_host_atom_Å": 1.07, "the_cell's_moment_μB": 0, "highest_filled_orbital": {"eV": -0.28, "percent_on_the_guest": 1}, "lowest_empty_orbital": {"percent_on_the_guest": 10}}, "0": {"nearest_atoms_Å": {"Ge": [1.94]}, "guest_off_its_site_Å": 0.53, "largest_move_of_a_host_atom_Å": 0.54, "the_cell's_moment_μB": 1, "moment_on_the_guest_μB": 0.13, "highest_filled_orbital": {"eV": -0.18, "percent_on_the_guest": 4}, "lowest_empty_orbital": {"eV": 0.55, "percent_on_the_guest": 11}}, "-1": {"guest_off_its_site_Å": 0.52, "largest_move_of_a_host_atom_Å": 0.5, "the_cell's_moment_μB": 0, "highest_filled_orbital": {"eV": -0.12, "percent_on_the_guest": 5}, "lowest_empty_orbital": {"eV": 1.83, "percent_on_the_guest": 1}}}}, "DD-RSH-CAM": {"moments_and_shares": "Hirshfeld's and Voronoi's, in our DFT code", "nearest_atoms_of_the_replaced_atom_Å": {"Ge": [2.54, 2.55, 2.57]}, "by_charge": {"+1": {"nearest_atoms_Å": {"Ge": [1.98, 2.0]}, "guest_off_its_site_Å": 0.53, "largest_move_of_a_host_atom_Å": 1.08, "the_cell's_moment_μB": 0, "highest_filled_orbital": {"eV": -0.26, "percent_on_the_guest": 1}, "lowest_empty_orbital": {"eV": 1.31, "percent_on_the_guest": 10}}, "0": {"nearest_atoms_Å": {"Ge": [1.95]}, "guest_off_its_site_Å": 0.53, "largest_move_of_a_host_atom_Å": 0.54, "the_cell's_moment_μB": 1, "moment_on_the_guest_μB": 0.13, "highest_filled_orbital": {"eV": -0.16, "percent_on_the_guest": 3}, "lowest_empty_orbital": {"eV": 0.54, "percent_on_the_guest": 10}}, "-1": {"guest_off_its_site_Å": 0.51, "largest_move_of_a_host_atom_Å": 0.51, "the_cell's_moment_μB": 0, "highest_filled_orbital": {"eV": -0.1, "percent_on_the_guest": 5}, "lowest_empty_orbital": {"percent_on_the_guest": 1}}}}}, "structure": {"host": {"relaxed_in": "r²SCAN+rVV10", "relaxed_by": "our DFT code", "cell": {"a": 10.967, "b": 3.797, "c": 4.549}, "sites": [["Ge", "4c", 0.1245, 0.25, 0.1161], ["Se", "4c", 0.3517, 0.25, 0.9891]], "starting_structure": "a measured one from the Crystallography Open Database"}, "defect_in_r²SCAN+rVV10": {"supercell_vectors_Å": [[0.0, -3.797, -9.098], [0.0, -11.391, 0.0], [-10.967, 0.0, -4.549]], "the_16_nearest_atoms_from_the_guest_by_charge_Å": {"0": [["Ge", -1.75, -0.04, 0.75], ["Ge", 0.62, -1.52, -1.03], ["Ge", 0.58, 1.54, -1.06], ["Se", -1.87, 1.87, -1.87], ["Se", -1.83, -1.95, -1.83], ["Se", -1.78, 1.77, 2.51], ["Se", -1.78, -1.85, 2.52], ["Se", 0.34, 3.74, 0.43], ["Se", 0.35, -3.77, 0.44], ["Ge", 0.64, 1.87, 3.32], ["Ge", 0.65, -1.89, 3.31], ["Ge", 3.28, -0.12, -2.27], ["Ge", 3.31, -0.13, 2.24], ["Se", 3.65, 1.77, 0.57], ["Se", 0.18, -0.03, -4.13], ["Ge", -2.3, -0.06, -3.49]], "-1": [["Ge", -1.81, -0.04, 0.65], ["Ge", 0.61, -1.49, -1.05], ["Ge", 0.6, 1.5, -1.07], ["Se", -1.81, -1.93, -1.98], ["Se", -1.82, 1.87, -2.03], ["Se", -1.72, 1.8, 2.54], ["Se", -1.71, -1.87, 2.52], ["Se", 0.34, 3.73, 0.39], ["Ge", 0.72, -1.87, 3.21], ["Ge", 0.71, 1.88, 3.21], ["Se", 0.36, -3.77, 0.39], ["Ge", 3.4, -0.11, 2.2], ["Ge", 3.34, -0.11, -2.38], ["Se", 3.69, 1.79, 0.5], ["Ge", -2.1, -0.06, -3.68], ["Se", 0.4, -0.03, -4.22]]}}}, "notes": {"on all the methods": ["Charges from +1 to −1 were calculated, in a supercell of 48 atoms whose images lie 9.9 Å apart. There, at one mean-value k-point, away from Γ, VASP relaxed 45 defect structures with PBEsol, and then, with r²SCAN+rVV10, the best at each charge that the defect held. A relaxation stops, often at its first step in the second functional, once it is predicted to gain under 4 meV more in the first or 8 meV in the second (16 after its first step), and that gain is counted. One that runs out of steps may have up to 50 meV left. The size correction (after Kumagai and Oba) uses a static permittivity of 17 to 22 by axis. Of the structures in PBEsol, 28 began from random distortions, at charges of +1, 0 and −1, and two of these came to no usable end. Where PBEsol left other forms near the best there, the lowest few were relaxed in r²SCAN+rVV10 too. That stage found no clearly lower state that is counted.", "With r²SCAN+rVV10, VASP also ran the states that are stable or nearly so in a larger supercell, of 96 atoms whose images lie 14.2 Å apart, but at a charge of 0, a carrier that was held in the first cell didn't stay localised there by our test, which can be too strict. So they all keep the first cell's energies, of which that state's is less sure than usual.", "At a charge of +1 at least one starting structure didn't settle, or moved atoms too far out for this cell, and is left out.", "Only the nearest neighbours are listed, so longer bonds may be left out.", "Every value leaves out spin–orbit coupling, which in r²SCAN+rVV10 narrows the host's gap by 0.02 eV (2%).", "The host was relaxed with its symmetry kept. On a coarser k-mesh that both codes took, VASP's gap with the supercell's PAW files differs from our DFT code's in HSE06 by −0.004 eV (−0.3%), and in DD-RSH-CAM by +0.037 eV (+2.8%).", "DD-RSH-CAM's share of exact exchange comes from the electronic permittivity in r²SCAN, and wasn't made self-consistent.", "The search can still miss a lower structure. In 91 settled defects of a random sample, twelve further random starting structures at each charge that they held lowered the least energy at some Fermi level by over 0.1 eV in 11, in r²SCAN's first supercell. The median of those falls was 0.4 eV (17% of the gap), and the largest 1.9 eV. Counting unstable charges too, 27 of 424 states fell by over 0.1 eV. This record's values include no such further random structures.", "These energies are the first supercell's alone, at one k-point. ", "To scale any error here, 0.1 eV is 7.4% of this crystal's gap in HSE06. The tests and other runs of ours that the methods' notes cite mostly used earlier builds of the programs."], "on r²SCAN+rVV10": ["Aligned by the mean electrostatic potential, HSE06's valence-band top lies 0.15 eV below r²SCAN+rVV10's, and its conduction-band bottom 0.19 eV above r²SCAN+rVV10's, whose gap is 1.02 eV with the supercell's settings. Unless it is said below, a deep level stays put while those edges move, so its depth changes by that edge's shift.", "No positive state was found to be stable in the gap (though the crossing (+1/0) lies only 0.02 eV inside the valence band).", "These energies put the crystal 12 meV per atom above its competing phases of other formulas, which is within the functional's error, so it is taken as level with them, which narrows the chemical potentials' range or fixes them.", "The following capture's numbers are only for information, and aren't settled, since a carrier didn't stay localised in the larger supercell. At a charge of 0 the defect can capture an electron from the conduction-band bottom, which frees 1.16 eV. The atoms then move, by 4.7 amu^½ Å in mass-weighted distance, and give 0.24 eV to phonons, so the emission peaks at 0.93 eV. Of that relaxation, 0.06 eV is the correction for the cell's size, mostly for the ions' polarisation beyond it. The motion and its forces are only those within the cell. By the forces that set off that motion, the phonons' mean energy is 28 meV, and so the Huang–Rhys factor is 8.3. That makes the band 0.19 eV wide at half its height in the cold, and 0.27 eV at 300 K. The two states' parabolas cross 0.90 eV up, which is the classical barrier to capture without light. Any error in HSE06's gap passes into these energies.", "N₂ is taken as no richer than at 1000 K and 1 bar, and all else is at 0 K.", "The chemical potentials rest on energies at 0 K in r²SCAN+rVV10, by our DFT code, of the elements, the host and any competing phases, each relaxed within its symmetry and searched for lower magnetic states in small cells. Those phases were picked from lists of known and predicted crystals by earlier calculations and learned potentials' estimates, so one may have been missed. Unmeasured cells that seem to be only the host with a little of the guest weren't counted."], "on HSE06": ["Our DFT code then relaxed the perfect cell and five of the defect's structures in HSE06, on the same lattice but without dispersion forces. The perfect cell's atoms moved by up to 0.02 Å, which gained 0.01 eV, and the defect's structures were given the same moves beforehand. The valence-band top and the gap of 1.37 eV are HSE06's by our DFT code for the crystal's own cell, whose atoms were relaxed likewise, but on a k-mesh and with its symmetry kept. That widened the gap by 0.01 eV.", "At each structure's end our DFT code searched for a lower electronic state, with the net spin free. The atoms were held in that search, so it can miss a state that is lower only once they have moved. For the states that count it found none more than 0.03 eV lower.", "At a charge of +1 the defect was also relaxed from the structure and spin that it has in DD-RSH-CAM, which gave no clearly lower state that it holds tightly.", "Counting from the valence-band top, the study from r²SCAN+rVV10's energies, in HSE06's gap of 1.36 eV on r²SCAN's structure, has (0/−1) at 0.19 eV.", "The defect's own relaxation in HSE06 gained 0.24 eV at +1, 0.01 eV at 0 and 0.01 eV at −1.", "The atoms then move, by 3.9 amu^½ Å in mass-weighted distance, and give 0.38 eV to phonons, so the emission peaks at 0.80 eV. Of that relaxation, 0.06 eV is the correction for the cell's size, mostly for the ions' polarisation beyond it. The motion and its forces are only those within the cell. By the forces that set off that motion, the phonons' mean energy is 34 meV, and so the Huang–Rhys factor is 11. That makes the band 0.27 eV wide at half its height in the cold, and 0.35 eV at 300 K. The two states' parabolas cross 0.42 eV up, which is the classical barrier to capture without light. Any error in HSE06's gap passes into these energies. Stiff modes rule the phonons' mean energy, so the Huang–Rhys factor is a lower bound. This hybrid's light, as it's calculated here, wasn't checked against measurement. In r²SCAN+rVV10 a carrier at a charge of 0 didn't stay localised in the larger supercell. The hybrid wasn't run there, so the first cell's small size may be what holds its own, and this capture's numbers are less sure. This capture's relaxation rests on one k-point in the first supercell, and has no usable check on more. ", "The charge 0 is stable by only 0.04 eV, which is within this method's error, so it may not be stable at all."], "on DD-RSH-CAM": ["Our DFT code then relaxed the perfect cell and five of the defect's structures in DD-RSH-CAM, on the same lattice but without dispersion forces. The perfect cell's atoms moved by up to 0.02 Å, which gained 0.01 eV, and the defect's structures were given the same moves beforehand. The valence-band top and the gap of 1.31 eV are DD-RSH-CAM's by our DFT code for the crystal's own cell, whose atoms were relaxed likewise, but on a k-mesh and with its symmetry kept. That hardly changed the gap. DD-RSH-CAM's share of exact exchange falls from 100% at short range to 8% at long range, which is the inverse of the crystal's electronic permittivity, and is half way between at 0.4 Å.", "At each structure's end our DFT code searched for a lower electronic state, with the net spin free. The atoms were held in that search, so it can miss a state that is lower only once they have moved. For the states that count it found none more than 0.03 eV lower.", "At a charge of +1 the defect was also relaxed from the structure and spin that it has in HSE06, which gave the state that counts, whose gain on relaxing is from there.", "Counting from the valence-band top, the study from r²SCAN+rVV10's energies, in HSE06's gap of 1.4 eV, has (0/−1) at 0.19 eV. That puts (0/−1) 1.16 eV below HSE06's conduction-band bottom.", "The defect's own relaxation in DD-RSH-CAM gained 0.01 eV at +1, 0.02 eV at 0 and 0.02 eV at −1.", "The atoms then move, by 3.9 amu^½ Å in mass-weighted distance, and give 0.33 eV to phonons, so the emission peaks at 0.76 eV. Of that relaxation, 0.06 eV is the correction for the cell's size, mostly for the ions' polarisation beyond it. The motion and its forces are only those within the cell. By the forces that set off that motion, the phonons' mean energy is 33 meV, and so the Huang–Rhys factor is 9.9. That makes the band 0.24 eV wide at half its height in the cold, and 0.33 eV at 300 K. The two states' parabolas cross 0.45 eV up, which is the classical barrier to capture without light. Any error in DD-RSH-CAM's gap passes into these energies. Stiff modes rule the phonons' mean energy, so the Huang–Rhys factor is a lower bound. This hybrid's light, as it's calculated here, wasn't checked against measurement. In r²SCAN+rVV10 a carrier at a charge of 0 didn't stay localised in the larger supercell. The hybrid wasn't run there, so the first cell's small size may be what holds its own, and this capture's numbers are less sure. This capture's relaxation rests on one k-point in the first supercell, and has no usable check on more. ", "The charge 0 is stable by only 0.06 eV, which is within this method's error, so it may not be stable at all. The level (+1/0) lies so near the valence-band top that the charge +1 may not be stable."]}, "run_times": ["HSE06 single point, with a search for lower states, in our DFT code, 2 runs (48 atoms): 321 to 391 s each on 8 vCPUs (AMD EPYC, Intel Xeon).", "HSE06 relaxation, with a search for lower states, in our DFT code, 7 runs (48 atoms): 306 to 1,346 s each on 8 vCPUs (AMD EPYC, Intel Xeon).", "HSE06 band edges of the host in our DFT code, 2 runs (8 atoms): 19 to 23 s each on 16 vCPUs (AMD EPYC).", "HSE06 relaxation of the host's own cell in our DFT code (8 atoms): 38 s on 8 vCPUs (Intel Xeon).", "DD-RSH-CAM single point, with a search for lower states, in our DFT code, 2 runs (48 atoms): 271 to 484 s each on 8 vCPUs (AMD EPYC, Intel Xeon).", "DD-RSH-CAM relaxation, with a search for lower states, in our DFT code, 6 runs (48 atoms): 722 to 2,112 s each on 8 vCPUs (Intel Xeon).", "DD-RSH-CAM band edges of the host in our DFT code, 2 runs (8 atoms): 24 to 27 s each on 16 vCPUs (AMD EPYC).", "DD-RSH-CAM relaxation of the host's own cell in our DFT code (8 atoms): 96 s on 8 vCPUs (Intel Xeon).", "HSE06 single point of a reference in our DFT code, 2 runs (2 to 3 atoms): 8 to 26 s each on 8 vCPUs (AMD EPYC).", "r²SCAN+rVV10 single point, with a search for lower states, in our DFT code, 3 runs (48 atoms): 39 to 504 s each on 8 vCPUs (AMD EPYC, Intel Xeon).", "r²SCAN+rVV10 single point of a reference in our DFT code, 2 runs (2 to 3 atoms): 3 to 6 s each on 8 vCPUs (AMD EPYC, Intel Xeon).", "G₀W₀ of the host in our DFT code (8 atoms): 82 s on 16 vCPUs (Intel Xeon).", "G₀W₀ of a doped supercell in our DFT code (48 atoms): 62 s on 16 vCPUs (Intel Xeon)."]}